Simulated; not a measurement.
{"formula": "Ca4MnO5", "space_group": "I4/m", "property": "band gap and magnetic moments under pressure", "method": {"name": "r²SCAN+U (U = 1.7 eV on Mn), from cells of slightly less and more volume with the shape and atoms relaxed, at 0 K", "program": "dft", "known_error": "In our tests of r²SCAN on nine mostly stiff crystals without moments, the gap's dE/d ln V was on average 1.0 eV from the measured one and its dE/dP 7 meV per GPa, though a soft crystal's error per GPa can be many times that, and those tests say nothing of a magnet's slopes."}, "notes": ["The remaining notes are on the crystal's structure and ground state.", "In our tests on oxides of divalent Mn or Ni, the gap in r²SCAN with a U was mostly too narrow, by up to 1.8 eV.", "r²SCAN+U can choose the wrong magnetic order, or give one to a crystal that really has none."], "values": {"gap_slope_with_pressure_meV_per_GPa": -29.1, "gap_slope_with_log_volume_eV": 3.58, "least_direct_gap_slope_with_log_volume_eV": 3.6, "log_moment_slope_with_log_volume": 0.04, "hydrostatic_bulk_modulus_GPa": 123}, "structure": {"cell": {"a": 7.456, "c": 4.746}, "sites": [["Ca", "8h", 0.2027, 0.3994, 0], ["Mn", "2a", 0, 0, 0], ["O", "2b", 0, 0, 0.5], ["O", "8h", 0.0959, 0.7076, 0]], "relaxed_in": "r²SCAN+U (U = 1.7 eV on Mn)", "starting_structure": "a calculated one from the Alexandria database"}, "ground_state": {"method": "r²SCAN+U", "program": "dft", "energy_above_hull_meV_per_atom": 16, "band_gap_eV": 3.46, "magnetic_order": "antiferromagnetic"}, "notes_on_the_results": {"notes": ["With 2% less and more volume (steps of 0.02 in ln V), and the shape and atoms relaxed, in the same magnetic order, the pressure changes by +2.57 and −2.36 GPa, which is a bulk modulus of 123 GPa. Each 1% of volume changes a by 0.33% and c by 0.35%.", "The r²SCAN+U gap changes by −74 meV when squeezed and by +69 meV when stretched, so dE/d ln V is 3.58 eV and dE/dP is −29.1 meV per GPa.", "The least direct gap changes by −74 meV when squeezed and by +69 meV when stretched, so its dE/d ln V is 3.60 eV and its dE/dP is −29.2 meV per GPa.", "The integral of the spin density's size, which is 0.50 μB per atom, changes by −0.09% when squeezed and by +0.08% when stretched, so d ln m/d ln V is 0.04."]}, "run_times": {"this_property": ["r²SCAN+U relaxation in a fixed cell, 5 runs (40 atoms, 72 k-points, spin-polarised): from 24 s (1 step) to 36 s (3 steps) on 16 vCPUs (AMD EPYC), summing to 2.6 min.", "r²SCAN+U single point with band energies, 3 runs (40 atoms, 72 k-points, bands at 11 k-points, spin-polarised): 26 to 33 s each on 16 vCPUs (AMD EPYC), summing to 86 s.", "Together these used 65 vCPU-minutes."]}}